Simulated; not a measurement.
{"formula": "Mg2Ga13", "space_group": "R-3m", "property": "electric field gradients and quadrupole couplings", "method": {"name": "r²SCAN", "program": "dft", "known_error": "In our tests on 74 crystals, 83 quadrupole couplings of various elements lay typically 10% from the measured ones, and within 25% four times in five, though small ones can be far off."}, "notes": ["The gradients are for atoms at rest. Vzz is the tensor's principal value of largest size. A coupling is the size of eQVzz/h, for the isotope's tabulated quadrupole moment Q (Stone, IAEA, INDC(NDS)-0833, 2021). A site's number counts its element's sites in the structure's order."], "caution": "Some of these results are doubtful; see the notes after them.", "structure": {"cell": {"a": 7.618, "c": 17.501}, "sites": [["Mg", "6c", 0, 0, 0.2588], ["Ga", "3a", 0, 0, 0], ["Ga", "18h", 0.1198, 0.8802, 0.3974], ["Ga", "18h", 0.1245, 0.8755, 0.1286]], "relaxed_in": "r²SCAN", "starting_structure": "a calculated one from the Alexandria database"}, "values": {"sites": {"Mg": {"Vzz_1e21_V_per_m2": -1.05, "asymmetry": 0.0, "isotope": "25Mg", "quadrupole_coupling_size_MHz": 5.07, "highest_NQR_line_MHz": 1.52}, "Ga1": {"Vzz_1e21_V_per_m2": -3.69, "asymmetry": 0.0, "Vzz_axis": "along c", "isotope": "69Ga", "quadrupole_coupling_size_MHz": 15.3, "highest_NQR_line_MHz": 7.63}, "Ga2": {"Vzz_1e21_V_per_m2": -3.54, "asymmetry": 0.66, "Vzz_axis": "at 23° to its shortest bond (to Ga)", "isotope": "69Ga", "quadrupole_coupling_size_MHz": 14.6, "highest_NQR_line_MHz": 7.82}, "Ga3": {"Vzz_1e21_V_per_m2": -3.79, "asymmetry": 0.41, "Vzz_axis": "towards a neighbouring Mg", "isotope": "69Ga", "quadrupole_coupling_size_MHz": 15.7, "highest_NQR_line_MHz": 8.06}}}, "ground_state": {"method": "r²SCAN", "program": "dft", "energy_above_hull_meV_per_atom": 101, "magnetic_order": "none"}, "notes_on_the_results": {"notes": ["By Löwdin's projections, Ga1's p orbital along the axis of Vzz holds 0.59 electrons, and the two across it 0.52 each on average; Ga2's p orbital along the axis of Vzz holds 0.78 electrons, and the two across it 0.71 each on average; Ga3's p orbital along the axis of Vzz holds 0.76 electrons, and the two across it 0.64 each on average. These counts move charge from anions to cations, so they compare only between sites with like neighbours, and to about 0.03 electron. In our tests an imbalance of under 0.2 electron followed the gradient poorly.", "At Mg, a coarser mesh of k-points may change the gradient by up to a quarter, or by 0.04 × 10²¹ V/m² where it is small."]}, "run_times": {"this_property": ["r²SCAN single point with electric field gradients, 2 runs (15 atoms): 10 s (7×7×7 k-mesh) and 20 s (9×9×9 k-mesh) on 16 vCPUs (Intel Xeon).", "r²SCAN single point (15 atoms, 7×7×7 k-mesh): 13 s on 16 vCPUs (Intel Xeon).", "Together these used 11 vCPU-minutes."]}}